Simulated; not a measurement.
{"material": "amorphous Hf₄₆Al₂₉Ta₂₅ oxide", "family": "amorphous high-κ oxides", "design": {"base": "Hf", "second": "Al", "second_percent": 29, "third": "Ta", "third_percent": 25, "fourth": null, "fourth_percent": 0, "nitrogen": 0}, "nominal_atomic_percent": {"Al": 9.73, "Hf": 15.44, "O": 66.44, "Ta": 8.39}, "method": "One cell of this glass, which learned potentials quenched from the melt and DFT then relaxed. One cell's values scatter about the glass's. Springs kept the hot anions from pairing. So fast a quench leaves more disorder than a real glass has, and the composition may really crystallise or unmix. VASP then calculated the cells in r²SCAN+rVV10 at one k-point, without spin. A learned potential proposes how the ions follow a strain or a field, and directions in which it slides are pinned. That can leave one cell's modulus a fifth too high. The moduli are Voigt's averages, an upper bound. Neighbours are counted within 1.32 times the cation's usual distance to its three nearest anions, and their means are over the cations. The mean bond length averages each kind of bond's median. The formation energy is from the elements' crystals and molecules, with no correction. The electrons' responses are plain r²SCAN's. The spectrum is of independent electrons on a finer mesh, with the empty bands raised by HSE06's shift. Tauc's line is fitted where α is 30,000 to 200,000 per cm, and no gap is given where it ends well below the cells' lowest transitions. The index is at 633 nm, from ε∞ in a finite field, with that spectrum's dispersion.", "check_against_measurements": {"summary": "Against measurements on dense films and bulk glasses of oxides and oxynitrides, this method's mean error, and its root-mean-square error in a change, were: density 1% low and 5% (45 cases); Young's modulus 18% low and 21% (29 cases); index 1% high and 3% (34 cases); dielectric constant κ 3% low and 37% (76 cases); Tauc gap 13% low and 23% (31 cases, and 1 with no value). Over amorphous materials of all sorts, they were 1% high and 2% for 50 bond lengths, and 1% high and 13% for 53 coordination numbers. No formation energy or thermal conductivity was compared.", "properties": {"density": {"bar": "met", "least_change_taken_as_resolved": "12%"}, "Young's modulus": {"bar": "missed, with an error in a change of 21% (23% among films), against a bar of 11% and 64% for predicting no change", "least_change_taken_as_resolved": "26%"}, "refractive index": {"bar": "missed, with an error in a change of 4.1% among films, against a bar of 3.5% and 19% for predicting no change", "least_change_taken_as_resolved": "7%"}, "dielectric constant κ": {"bar": "missed, with an error in a change of 37% (45% among films), against a bar of 15% and 90% for predicting no change", "least_change_taken_as_resolved": "57%"}, "Tauc gap": {"bar": "missed, with an error in a change of 23%, against a bar of 9% and 39% for predicting no change", "least_change_taken_as_resolved": "26%"}, "mean bond length": {"bar": "missed, with an error in a change of 2.7% among films, against a bar of 2% and 22% for predicting no change", "least_change_taken_as_resolved": "4%"}, "mean coordination number": {"bar": "missed, with an error in a change of 13% (15% among films), against a bar of 10% and 69% for predicting no change", "least_change_taken_as_resolved": "17%"}}}, "atoms_in_the_cell": {"Al": 10, "Hf": 16, "O": 67, "Ta": 8}, "density_g_per_cm3": 7.469, "youngs_modulus_gpa": 124.772, "mean_coordination": 5.794, "mean_bond_length_angstrom": 2.01, "formation_energy_ev_per_atom": -3.404, "static_dielectric_constant": 15.243, "refractive_index": 1.981, "tauc_gap_ev": 5.144, "bulk_modulus_gpa": 111.285, "shear_modulus_gpa": 47.509, "electronic_dielectric_constant": 3.811, "hse06_gap_between_levels_at_gamma_ev": 4.987, "failures": [], "structure_from_the_learned_potential": {"cubic_cell_side_angstrom": 10.813, "positions_angstrom": {"Al": [[8.408, 7.987, 3.518], [7.06, 2.009, 8.777], [7.436, 4.769, 10.364], [6.677, 3.604, 5.092], [9.589, 5.366, 4.86], [9.617, 6.08, 1.129], [3.321, 3.344, 4.506], [8.765, 10.594, 2.237], [8.469, 7.275, 6.606], [3.222, 9.392, 2.248]], "Hf": [[6.351, 8.065, 1.664], [5.377, 5.602, 6.763], [0.782, 3.326, 10.093], [5.07, 8.579, 4.948], [6.156, 8.602, 8.197], [4.848, 4.673, 2.606], [2.951, 10.364, 9.04], [0.874, 4.425, 2.793], [1.324, 1.749, 6.635], [6.109, 1.107, 3.303], [2.083, 6.759, 4.643], [3.606, 2.103, 1.035], [4.766, 0.898, 6.409], [10.54, 9.741, 5.144], [5.787, 10.644, 0.087], [8.814, 8.16, 10.145]], "O": [[5.035, 9.581, 6.674], [0.945, 0.488, 4.564], [6.84, 8.63, 10.492], [8.006, 3.897, 0.986], [8.849, 6.949, 4.788], [3.894, 0.783, 10.405], [1.617, 6.343, 6.627], [7.72, 3.653, 9.072], [0.135, 0.121, 6.946], [3.304, 2.358, 5.942], [1.332, 2.277, 8.497], [3.421, 5.844, 0.963], [1.323, 6.539, 2.534], [9.346, 9.456, 3.491], [9.6, 5.179, 2.71], [2.615, 0.31, 2.265], [5.835, 5.385, 9.999], [8.538, 1.842, 7.737], [4.83, 3.742, 0.807], [1.668, 2.698, 1.483], [7.145, 0.98, 10.159], [4.736, 9.195, 1.388], [5.566, 1.742, 7.93], [9.137, 9.77, 0.668], [8.794, 0.267, 5.462], [1.358, 10.605, 10.286], [10.188, 1.942, 10.458], [10.638, 7.412, 0.227], [0.417, 4.962, 0.729], [6.939, 4.338, 6.72], [8.557, 6.101, 10.51], [10.331, 4.326, 8.917], [5.351, 1.199, 1.508], [8.442, 3.981, 4.615], [10.489, 3.051, 6.506], [6.567, 7.317, 6.349], [6.653, 8.252, 3.732], [2.288, 8.559, 8.379], [8.032, 7.616, 8.369], [0.984, 8.332, 4.782], [9.673, 9.905, 9.115], [7.251, 10.234, 7.8], [5.875, 6.226, 2.148], [6.551, 3.436, 3.174], [4.815, 9.64, 9.326], [2.874, 3.41, 10.226], [10.348, 2.775, 2.79], [1.62, 2.862, 4.074], [2.978, 4.931, 3.59], [2.905, 0.375, 7.285], [3.904, 4.924, 8.075], [6.171, 1.914, 5.225], [10.566, 0.394, 1.862], [4.155, 2.599, 3.13], [8.425, 7.442, 1.832], [2.236, 8.565, 1.022], [3.459, 8.327, 3.674], [5.049, 4.516, 4.965], [9.38, 8.821, 6.547], [0.506, 5.291, 4.595], [9.267, 5.59, 6.706], [4.745, 7.156, 8.219], [2.295, 6.142, 9.656], [7.006, 10.178, 2.03], [8.153, 1.429, 2.801], [5.014, 10.583, 4.348], [3.907, 6.929, 5.817]], "Ta": [[4.016, 4.937, 10.128], [1.07, 1.326, 2.891], [1.65, 6.874, 0.714], [8.933, 10.807, 7.249], [2.815, 6.863, 7.903], [8.501, 3.37, 2.677], [9.178, 3.853, 7.568], [10.408, 0.112, 10.575]]}}, "structure_relaxed_by_dft": {"cubic_cell_side_angstrom": 10.786, "positions_angstrom": {"Al": [[8.391, 7.965, 3.498], [7.071, 1.972, 8.773], [7.418, 4.743, 10.338], [6.665, 3.591, 5.102], [9.572, 5.359, 4.843], [9.584, 6.052, 1.123], [3.334, 3.312, 4.516], [8.747, 10.573, 2.234], [8.439, 7.26, 6.584], [3.211, 9.371, 2.242]], "Hf": [[6.329, 8.055, 1.662], [5.356, 5.587, 6.773], [0.787, 3.354, 10.015], [5.056, 8.543, 4.948], [6.128, 8.582, 8.191], [4.852, 4.662, 2.631], [2.928, 10.332, 9.042], [0.898, 4.411, 2.788], [1.339, 1.738, 6.569], [6.076, 1.116, 3.304], [2.074, 6.733, 4.617], [3.621, 2.092, 1.047], [4.779, 0.864, 6.427], [10.534, 9.717, 5.116], [5.783, 10.627, 0.089], [8.798, 8.147, 10.125]], "O": [[4.944, 9.514, 6.674], [0.995, 0.46, 4.548], [6.819, 8.606, 10.462], [7.969, 3.903, 1.003], [8.808, 6.928, 4.77], [3.879, 0.759, 10.409], [1.54, 6.415, 6.601], [7.728, 3.611, 9.066], [0.14, 0.115, 6.913], [3.34, 2.327, 5.946], [1.329, 2.311, 8.428], [3.414, 5.854, 0.943], [1.327, 6.511, 2.52], [9.328, 9.429, 3.475], [9.579, 5.172, 2.718], [2.624, 0.314, 2.256], [5.82, 5.338, 9.934], [8.508, 1.828, 7.692], [4.818, 3.756, 0.83], [1.711, 2.726, 1.543], [7.231, 0.903, 10.123], [4.725, 9.202, 1.383], [5.544, 1.718, 7.979], [9.113, 9.742, 0.667], [8.812, 0.294, 5.388], [1.306, 10.626, 10.245], [10.163, 2.013, 10.449], [10.602, 7.393, 0.219], [0.405, 4.946, 0.732], [6.925, 4.326, 6.727], [8.523, 6.08, 10.475], [10.315, 4.357, 8.863], [5.416, 1.268, 1.465], [8.427, 3.969, 4.625], [10.455, 3.032, 6.477], [6.534, 7.302, 6.329], [6.64, 8.236, 3.726], [2.284, 8.507, 8.456], [8.006, 7.606, 8.34], [0.961, 8.297, 4.672], [9.591, 9.917, 9.07], [7.177, 10.219, 7.653], [5.86, 6.22, 2.173], [6.54, 3.442, 3.196], [4.808, 9.628, 9.309], [2.889, 3.363, 10.21], [10.339, 2.772, 2.82], [1.622, 2.842, 4.129], [2.97, 4.9, 3.586], [2.892, 0.359, 7.281], [3.839, 4.912, 8.033], [6.173, 1.901, 5.241], [10.524, 0.422, 1.85], [4.177, 2.559, 3.148], [8.405, 7.423, 1.809], [2.236, 8.557, 1.005], [3.46, 8.29, 3.658], [5.038, 4.497, 4.968], [9.362, 8.799, 6.507], [0.515, 5.271, 4.593], [9.24, 5.59, 6.682], [4.725, 7.126, 8.213], [2.249, 6.066, 9.625], [6.988, 10.149, 2.028], [8.128, 1.429, 2.787], [5.009, 10.544, 4.351], [3.877, 6.882, 5.819]], "Ta": [[3.988, 4.914, 10.105], [1.072, 1.336, 2.888], [1.641, 6.86, 0.696], [8.898, 10.771, 7.182], [2.786, 6.828, 7.873], [8.489, 3.362, 2.689], [9.142, 3.844, 7.527], [10.327, 0.163, 10.533]]}}, "run_times": ["melt and quench on the learned potential PET-MAD-S 1.6 (with VASP's single points, to correct its pressure), 6 runs (98 to 101 atoms): 3,065 to 8,413 s each on 4 vCPUs (AMD EPYC, Intel Xeon).", "r²SCAN+rVV10 relaxation in VASP, 6 runs (98 to 101 atoms): 312 to 864 s each on 16 vCPUs (AMD EPYC).", "r²SCAN response to a field in VASP, 4 runs (98 to 101 atoms): 1,242 to 1,952 s each on 16 vCPUs (AMD EPYC).", "r²SCAN+rVV10 force constants in VASP, 4 runs (98 to 101 atoms): 544 to 1,030 s each on 16 vCPUs (AMD EPYC).", "r²SCAN+rVV10 elastic constants in VASP, 5 runs (98 to 101 atoms): 541 to 1,016 s each on 16 vCPUs (AMD EPYC, Intel Xeon).", "HSE06 levels in VASP, 4 runs (98 to 101 atoms): 132 to 184 s each on 16 vCPUs (AMD EPYC, Intel Xeon).", "r²SCAN optical spectrum in VASP, 4 runs (98 to 101 atoms): 437 to 1,141 s each on 16 vCPUs (AMD EPYC).", "r²SCAN+rVV10 elastic constants in VASP, with no result: 880 s on 16 vCPUs (AMD EPYC)."]}